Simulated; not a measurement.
{"formula": "Li6Gd2UN6", "space_group": "P-31m", "property": "orbital make-up of the electronic states", "method": {"name": "r²SCAN, with Löwdin's projections of the states", "program": "our DFT code", "known_error": "In our tests on 61 crystals, our DFT code and VASP agreed within 0.05 eV on a centre and 1 point on a share nine times in ten, but another choice of orbitals often changes a share by 10 to 60% of itself, and typically moves a centre by 0.1 eV, or by 0.3 for an early metal's d and 0.7 for a metal's p."}, "notes": ["Our DFT code projects the states on free atoms' orbitals, made orthogonal by Löwdin's method, and our own script averages over energy, so counts and shares are approximate.", "A shell's centre is the mean energy of the middle 80% of its filled states, over all its element's atoms, and its marks are the means around their 10% and 90% points. Its count includes its share of the bonds, so a formally empty shell has one too.", "What a shell has below the lowest energy that is counted, as in the 2s bands of N, O and F, is left out, so its count can be short.", "r²SCAN puts Gd's filled 4f states about 3 eV too high, and its empty ones too low.", "Energies are from the valence-band top, and states are counted down to −12 eV. A shell may have gaps between its marks, so its centre is a mean and needn't be a level. Weight in a distant band can pull a mark far out, and the centre too.", "In reality the 5f states of U are much changed by spin–orbit coupling and by correlation, which are left out, so their figures are only a rough guide.", "The shares of the highest filled and the lowest empty state are means over any states that are degenerate with them. Those within 0.3 eV can differ, since a flatter band nearby can outweigh that state.", "The rest of the states lies in shells that aren't named, such as most elements' outer s, or in no orbital, as between the atoms. Most metals' empty p shells aren't projected on, so their neighbours' counts and shares take in part of that weight.", "The d shells of Gd and U are wide enough to take in part of the neighbours' states, so their weight in the filled states can be too high.", "These states are calculated without spin–orbit coupling, which would split Gd 4f.", "The remaining notes are on the crystal's structure and ground state.", "In our tests against measurement, r²SCAN bound U₂N₃ too strongly, by 0.12 to 0.15 eV per atom, though it had UN's formation energy right.", "The gap in r²SCAN is typically 20 to 30% too narrow, by our tests.", "With spin–orbit coupling a gap in r²SCAN is usually too narrow, so it needn't be nearer the real one than the gap without.", "r²SCAN can choose the wrong magnetic order, or give one to a crystal that really has none."], "caution": "The crystal's structure or ground state is in some doubt; see the notes after the results.", "values": {"filled_shells": {"Gd 5d": {"electrons_per_atom": 1.6, "centre_eV": -2.21, "lower_mark_eV": -7.2, "upper_mark_eV": -1.0}, "Gd 4f": {"electrons_per_atom": 7.1, "centre_eV": -3.18, "lower_mark_eV": -3.4, "upper_mark_eV": -2.8}, "U 6d": {"electrons_per_atom": 2.1, "centre_eV": -2.81, "lower_mark_eV": -3.6, "upper_mark_eV": -1.8}, "U 5f": {"electrons_per_atom": 2.7, "centre_eV": -1.39, "lower_mark_eV": -3.6, "upper_mark_eV": -0.7}, "N 2p": {"electrons_per_atom": 4.2, "centre_eV": -1.81, "lower_mark_eV": -3.2, "upper_mark_eV": -0.7}}, "shares_within_0.3_eV_of_the_valence_band_top_percent": {"N 2p": 86, "Gd 4f": 5, "U 5f": 2, "Gd 5d": 1, "the rest": 7}, "shares_within_0.3_eV_of_the_conduction_band_bottom_percent": {"U 5f": 91, "Gd 5d": 5, "N 2p": 2, "Gd 4f": 1, "the rest": 1}, "shares_of_the_highest_filled_state_percent": {"N 2p": 86, "U 5f": 3, "Gd 4f": 3, "the rest": 8}, "shares_of_the_lowest_empty_state_percent": {"U 5f": 83, "Gd 5d": 13, "N 2p": 1, "the rest": 3}}, "structure": {"cell": {"a": 6.059, "c": 5.453}, "sites": [["Li", "6k", 0.3248, 0, 0.3949], ["Gd", "2c", "1/3", "2/3", 0], ["U", "1a", 0, 0, 0], ["N", "6k", 0.3065, 0, 0.7737]], "relaxed_in": "r²SCAN", "starting_structure": "a calculated one, made by putting other elements into a structure from the Materials Project or the Crystallography Open Database and relaxing it with the learned potential PET-OMat"}, "ground_state": {"method": "r²SCAN", "program": "our DFT code", "energy_above_hull_meV_per_atom": 0, "magnetic_order": "antiferromagnetic", "kind_of_order_is_decided_in_this_method": false}, "notes_on_the_results": {"notes": ["The remaining notes are on the crystal's structure and ground state.", "The magnetic order is undecided, since the lowest states are too close to rank with confidence.", "The gap depends on the order: in r²SCAN and on the same k-points, another state, with a net moment of 14.0 μB per formula unit, has a gap that is 0.13 eV narrower."]}, "run_times": {"this_property": ["Our DFT code, r²SCAN single point with density of states (30 atoms, 75 k-points, 605-point k-mesh for the density of states, spin-polarised): 36 s on 16 vCPUs (AMD EPYC)."]}}